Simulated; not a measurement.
{"material": "amorphous Sb₃₁Te₆₉", "nominal_atomic_percent": {"Sb": 31.0, "Te": 69.0}, "how_its_cells_were_made": "A learned potential (a NEP) cooled 6 melts of about 100 atoms (starting temperature 1200 K) at 0.7 to 6.3 K/ps, under 0.3 GPa, and another, PET-MAD, annealed them. VASP, in r²SCAN+rVV10 without spin, then relaxed each glass's atoms and volume at 0 K. The melts were cooled under a load, which was chosen to bring six trial glasses near their measured densities. So fast a quench leaves more disorder than a real glass has, and the composition may really crystallise or unmix.", "cell": "Number 6 of 6. One cell's values scatter about the glass's.", "atoms_in_the_cell": {"Sb": 32, "Te": 71}, "structure": {"method": "A learned potential's quench, last relaxed in r²SCAN+rVV10 by our DFT code.", "cubic_cell_side_angstrom": 15.461, "positions_angstrom": {"Sb": [[8.85, 11.92, 12.58], [8.33, 4.0, 1.78], [6.46, 15.15, 8.91], [13.26, 13.28, 13.83], [5.02, 10.81, 2.14], [12.55, 10.07, 7.09], [3.9, 5.73, 10.43], [5.48, 1.23, 5.18], [2.05, 9.87, 15.04], [4.87, 1.78, 1.34], [13.81, 11.63, 2.4], [5.37, 13.99, 12.39], [12.59, 5.44, 11.41], [8.69, 6.24, 11.5], [5.64, 9.45, 11.96], [2.3, 2.57, 13.76], [10.3, 12.67, 8.83], [7.95, 13.94, 2.5], [6.01, 7.25, 4.35], [1.23, 3.07, 9.29], [6.2, 4.5, 13.72], [8.93, 2.98, 6.82], [14.88, 7.62, 5.29], [1.65, 13.41, 11.94], [13.96, 4.98, 1.49], [8.69, 10.39, 4.54], [14.08, 8.69, 0.16], [10.79, 2.53, 14.14], [12.06, 0.86, 5.56], [12.96, 0.17, 1.59], [10.12, 6.95, 5.81], [2.58, 13.05, 8.11]], "Te": [[1.3, 10.48, 2.22], [0.15, 0.12, 12.99], [3.11, 4.23, 7.46], [7.84, 5.58, 6.86], [2.04, 6.84, 7.08], [11.44, 3.3, 9.77], [0.7, 6.75, 0.92], [2.23, 1.75, 2.81], [8.17, 1.64, 4.39], [15.01, 12.69, 4.8], [12.24, 13.65, 10.67], [0.91, 5.9, 13.58], [14.34, 3.64, 7.75], [3.57, 15.09, 9.8], [11.12, 3.09, 1.46], [10.95, 14.99, 14.5], [14.21, 7.69, 12.9], [8.34, 13.38, 5.39], [10.61, 5.71, 13.51], [13.52, 7.04, 7.71], [14.29, 1.08, 3.92], [4.39, 11.39, 14.78], [0.14, 8.9, 9.34], [13.9, 0.88, 7.79], [7.84, 11.14, 1.71], [11.65, 11.04, 14.65], [12.5, 9.18, 4.39], [3.93, 4.31, 15.46], [13.61, 1.54, 11.27], [7.57, 2.06, 15.34], [13.53, 3.18, 13.58], [7.86, 6.16, 15.43], [8.84, 7.6, 3.33], [14.98, 13.73, 0.73], [3.01, 7.48, 4.52], [5.43, 4.17, 3.63], [2.54, 10.19, 10.54], [6.94, 0.82, 11.69], [4.33, 10.08, 8.4], [9.46, 9.27, 7.26], [8.74, 3.56, 10.47], [7.27, 13.38, 14.43], [13.53, 10.94, 10.49], [5.0, 8.01, 1.73], [5.86, 2.3, 7.84], [9.7, 15.15, 11.65], [9.52, 15.36, 8.65], [11.6, 9.52, 12.1], [5.21, 14.4, 2.54], [11.73, 12.78, 6.42], [4.27, 3.12, 11.38], [3.67, 0.24, 14.65], [6.22, 8.27, 9.41], [14.61, 4.86, 4.24], [4.53, 6.95, 13.03], [10.84, 7.26, 9.93], [12.08, 7.17, 1.34], [0.11, 13.36, 9.54], [6.79, 12.18, 10.56], [11.41, 3.62, 5.44], [2.64, 4.61, 3.64], [5.99, 10.07, 5.22], [0.27, 11.17, 13.21], [8.08, 9.22, 13.34], [11.53, 13.54, 2.87], [5.69, 13.92, 6.15], [2.18, 13.02, 3.97], [2.33, 14.99, 6.06], [0.94, 5.59, 10.55], [0.09, 10.53, 6.87], [0.47, 2.33, 0.75]]}}, "density": {"method": "The volume that VASP's r²SCAN+rVV10 gave after the learned potential's quench.", "known_error": "It was about 4% under the measured density in 32 chalcogenide glasses and films.", "g_per_cm3": 5.82}, "thermal_conductivity": {"method": "Calculated by the harmonic theory of Allen and Feldman, in r²SCAN+rVV10 without spin, by our plane-wave PAW DFT code. That relaxed the cell's atoms again at its volume, to 0.003 eV/Å, and found its force constants by perturbation theory, at 300 eV and Γ. They were interpolated to 4×4×4 wavevectors, with the long-ranged forces of the Born charges. A mode's diffusivity sums its couplings to the others by the heat flux, and we gave that sum's delta function a Gaussian's standard deviation of 0.25 meV, which is four spacings of the lower half of the modes. The modes have Bose–Einstein statistics, and the structure is frozen at every temperature. Anharmonicity, the long free paths of sound waves, any electrons' heat and a film's interfaces are left out.", "known_error": "It usually reads low, and it failed its check on changes. For about 35 chalcogenide glasses and films at room temperature, it gave a median of about 0.75 of the measured value, and 0.6 to 1.15 for eight in ten. Most bulk selenides read about 0.7, as did Ge₂Sb₂Te₅, the best-measured film, while one laboratory's films and two Te-rich glasses mostly read high. It followed the changes among bulk Ge–Ga–Se glasses, but among like tellurides it did worse than assuming none. Other temperatures are unchecked, and many such glasses soften or crystallise below 600 K.", "cautions": ["Some of these results are doubtful; see the notes after them."], "at_300_k_w_per_m_k": 0.163, "along_x_y_and_z_at_300_k_w_per_m_k": [0.163, 0.17, 0.155], "by_temperature_w_per_m_k": {"100 K": 0.152, "150 K": 0.158, "200 K": 0.161, "250 K": 0.162, "300 K": 0.163, "400 K": 0.163, "500 K": 0.164, "600 K": 0.164}, "notes_on_the_results": {"cautions": ["In this cell, some interpolated modes away from Γ are imaginary, and are left out."]}}, "dielectric_response": {"method": "Perturbation theory in r²SCAN+rVV10 by our DFT code, on one shifted k-point, with the ions' part from the harmonic modes at Γ. One soft mode can dominate that part in a cell.", "known_error": "These weren't checked against measurements, and defect levels in a quenched cell's gap can inflate them. In 99 chalcogenide cells the electronic constant was a median 6% above that of a method in VASP, and the static one 9%. In this cell, the program warned that the k-points may be too few for this response.", "electronic_dielectric_constant": 21.9, "static_dielectric_constant": 60.2, "mean_born_charges_e": {"Sb": 3.51, "Te": -1.58}}, "notes_on_the_results": {"remarks": ["5 of the 6 melts showed Bragg peaks at first, and ended amorphous only when cooled again, faster."]}, "run_times": ["r²SCAN+rVV10 relaxation, perturbation theory with a field and Allen–Feldman sums in our DFT code (103 atoms): 4,191 s on 16 vCPUs (AMD EPYC)."]}